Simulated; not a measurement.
{"step": "AlH3(N(CH3)3)* → AlH2(N(CH3)3)* + H*", "covered_by": "iPr-amd*, 2 in the cell, or 1.2 a nm²", "abbreviations": {"iPr-amd": "N,N'-diisopropylacetamidinate, C8H17N2"}, "face": "NiAl(110)", "about": "Part of a network of reactions for the thermal atomic layer deposition of NiAl on itself. The slab was cut from the crystal at rev-vdW-DF2's lattice (a = 2.881 Å), and is 6.2 Å thick, with its lowest 50% of atoms held and Al and Ni outermost. In rev-vdW-DF2 it had the lowest surface energy of 8 endings of 5 low-index faces that aren't polar, each in its smallest cell, at chemical potentials midway between those of the film's equilibria with its two neighbouring solids. In rev-vdW-DF2's tests of this slab with Cl, CO and an adatom, a finer k-mesh than the energies' moved an energy of adsorption by up to 0.02 eV (1.2%), a wider cell (where the site was the same) by 0.01 eV (1.1%), and more held layers by 0.04 eV (2.9%), where the percentages are of those energies' mean size.", "method": "Plane-wave PAW DFT in our DFT code. rev-vdW-DF2 made the structures and vibrations, from starts that learned potentials proposed, and r²SCAN+rVV10, optB88-vdW and RPBE are single points on those structures. optB88-vdW is close kin to rev-vdW-DF2, so their agreement shows little. RPBE has no dispersion, so it binds large fragments too weakly, to the slab and to each other. A star marks what is adsorbed. Energies are electronic, with no zero-point energy unless they say so. PET-MAD ran with D3 dispersion. The slab is Al56Ni56, with its lowest 56 atoms held, in a cell of 1.64 nm² by 25 Å, with a dipole correction. Its k-mesh is 2×2 shifted for structures and 3×3 for energies, which are extrapolated from a Gaussian smearing of 0.2 eV. Each energy had a search for lower electronic states. rev-vdW-DF2's also tested for a magnet, and the other methods have spin only where it found one. In a bond or a structure the slab's atoms are marked (s) and the layer's (l), and z is from the slab's highest atom under the layer alone. Atoms count as bonded within 1.22 times the sum of their covalent radii plus 0.1 Å, and hollows of different stacking aren't told apart. Wavenumbers are with the slab held still, so by the reduced mass the stretch of a bond to one of its atoms is too low, by up to about half where that atom is much the lighter. The layer is held still too, so the stretch of a heavy atom's bond to one of its light atoms can be several times too low. The layer's copies are spectators, and whatever the equation names is added to them. Every structure has that same count, which stay whole on the slab but are arranged anew, and its energy is taken against the layer alone, as its own search arranged it, which needn't be the lowest way. What is added can squeeze the spectators into the rest of a small cell, which can cost more than on a wide face at this coverage. Only a metal atom that is added, bare or in a complex, may bond to spectators, and not if one of its ligands is their like. Any other bond to one counts as another species, and so as another step. Whether such a layer would form, or last at a process's temperature, isn't tested here. Each reactant and product is at its lowest found, in a cell of its own with the whole layer. But AlH3(N(CH3)3)* was sought by landing the free molecule, so a lower form may lie behind a barrier. A path may pass through such a form, and the values still count from the given one.", "the_layer_alone_in_rev-vdW-DF2": {"copies_by_their_bonds": {"N to 1 Al (×2)": 2}}, "search": "The learned potential PET-MAD began 18 scans and 40 guesses with the bonds half made, tried tops in 64 further arrangements of the spectators, and refined the lowest. DFT tried 2 of its lowest paths, and a lower one may exist. Moves between sites, of the spectators too, are taken to be faster than the step.", "known_errors": ["Against 15 barriers of small molecules on Ru, Rh, Ir and NiAl, derived from measurements (three are those of functionals that match molecular beams, one of them RPBE), the mean absolute error was 0.41 eV (46% of the mean size) in rev-vdW-DF2, 0.50 (55%) in r²SCAN+rVV10, 0.35 (39%) in optB88-vdW and 0.16 (18%) in RPBE. On average rev-vdW-DF2 put the 7 from the gas 0.56 eV (77%) too low, the 5 splittings on the surface 0.29 eV (31%) too low and the 3 recombinations 0.28 eV (22%) too high. In rev-vdW-DF2, 29 differences between them of over 0.2 eV (0.87 on average) were 58% off, and 86% had the right sign. So rev-vdW-DF2 missed our pass mark (0.2 eV and 25%, with differences under 50% off and 85% right in sign). RPBE met it. Trends between faces are barely tested. No measured case had a halogen, a precursor or a large ligand, or was on Mo or a silicide.", "In all 26 whole reactions that were checked against tabulated enthalpies (of metal halides, carbonyls and RuO₄), all four methods put the way from the gaseous precursor to the film too far uphill, by a mean 1.6 to 1.9 eV a molecule (47% to 57% of the mean size). Their spread doesn't show this error, and how it's shared among the steps is unknown.", "That check is of clean faces. Among spectators only two values were checked, water's binding among O on Ru and CO's barrier to burning among O on Rh (with 0.44 of a layer, against the measured 0.5), and the mean absolute error was 0.18 eV (20% of the mean size) in rev-vdW-DF2, 0.33 (37%) in r²SCAN+rVV10, 0.18 (21%) in optB88-vdW and 0.27 (30%) in RPBE. These are too few for a pass.", "A lower arrangement may exist. A fragment that is no step's reactant has seldom had such a start.", "Of 161 random states and tops on covered faces, a search twice as long from another seed found one lower by over 0.1 eV for 29 (18%), by 1.12 eV at most, and only a higher one for 25. It found one for 1 of the 2 that had none.", "In 14 random cases with no spin in the narrower cells, VASP's r²SCAN+rVV10 gave the saddles' heights over their two ends within 0.008 eV of this program's on average (1.0% of their mean size), and 0.04 eV at worst."], "outcome": "The top is a saddle that was converged on DFT's forces, with a negative curvature along its mode. DFT relaxations from its two sides gave the structures before and after it. Those could stop at 0.05 eV/Å, so either may be a shelf and no true minimum.", "top_above_the_reactants_eV": {"covered": {"rev-vdW-DF2": 0.16, "r²SCAN+rVV10": 0.13, "optB88-vdW": 0.21, "RPBE": 0.36, "range": "0.23 eV, 107% of their mean size (0.08 eV without RPBE)"}, "clean": {"rev-vdW-DF2": 0.1, "r²SCAN+rVV10": 0.09, "optB88-vdW": 0.12, "RPBE": 0.1}}, "top_above_the_free_molecule_eV": {"covered": {"rev-vdW-DF2": -1.47, "r²SCAN+rVV10": -1.8, "optB88-vdW": -1.47, "RPBE": 0.06, "range": "1.86 eV, 155% of their mean size (0.33 eV without RPBE)", "signs": "differ, but only by RPBE's"}, "clean": {"rev-vdW-DF2": -1.85, "r²SCAN+rVV10": -2.26, "optB88-vdW": -1.71, "RPBE": -0.95}}, "rise_of_the_top_from_the_clean_face_eV": {"rev-vdW-DF2": 0.37, "r²SCAN+rVV10": 0.45, "optB88-vdW": 0.25, "RPBE": 1.01, "range": "0.76 eV, 146% of their mean size (0.20 eV without RPBE)", "signs": "agree"}, "entrance": "PET-MAD pressed the molecule through the layer onto the slab and lifted it off in several ways, and DFT relaxed only the highest point of the lowest one or two, with the height of its centre held and springs that keep its bonds from stretching far, which can raise it. A point whose layer then moved by over 0.8 Å is passed over, so the easiest way in may be lower. It lay 6.6 Å from the slab, and at -0.18 eV against the free molecule in rev-vdW-DF2. So no clear barrier over the gas was seen, but the potential may hide one further in. The layer moved by up to 0.5 Å in that relaxation, so a point further in may lie higher.", "rates": {"about": "By transition-state theory, at kT/h over the highest in free energy of the top and the two sides, with no tunnelling, diffusion or count of equivalent paths. Where two fragments meet, a constant is per site, and is to be multiplied by both coverages. The adsorbate's atoms vibrate harmonically on a rigid slab, with imaginary modes and those under 50 cm⁻¹ raised to that, which understates the entropy of what is loosely bound. They leave out the layer's own vibrations and the entropy of its arrangements. The products apart have no energy here, so no rise to them is counted.", "°C": [200, 300, 400], "forward": {"rev-vdW-DF2_zero_point_change_to_the_top_eV": -0.05, "rev-vdW-DF2_prefactor_over_the_top_at_300_°C_per_s": "7.8e+12", "log10_rate_constant_per_s": {"rev-vdW-DF2": [11.7, 11.9, 12.1], "r²SCAN+rVV10": [12.0, 12.2, 12.3], "optB88-vdW": [11.1, 11.5, 11.7], "RPBE": [9.6, 10.2, 10.6], "range": [2.4, 2.0, 1.7], "range_without_RPBE": [0.9, 0.7, 0.6]}}, "from_the_gas": {"about": "Of an ideal gas that is trapped at every collision, and then either leaves or takes this step, on 15 sites a nm². It assumes a free way to where the path begins, which may be a ready hole in the layer, so the real chance may be orders of magnitude lower.", "collisions_per_site_and_s_at_10_Pa": [8600.0, 7800.0, 7200.0], "log10_chance_per_collision_if_the_way_in_is_free": {"rev-vdW-DF2": [0.0, 0.0, 0.0], "r²SCAN+rVV10": [0.0, 0.0, 0.0], "optB88-vdW": [0.0, 0.0, 0.0], "RPBE": [-5.8, -5.5, -5.3], "range": [5.8, 5.5, 5.3], "range_without_RPBE": [0.0, 0.0, 0.0]}}}, "in_rev-vdW-DF2": {"apart": {"AlH3(N(CH3)3)*": "Al to 2 Al and 2 Ni; H to 1 Ni (×2)", "H*": "H to 2 Ni"}, "along_the_path": {"before": {"eV_against_the_top_on_the_structures_mesh": -0.07, "parting_Al1–H16_Å": 1.86, "bonded": "Al to 2 Al and 2 Ni; H to 1 Ni (×2)"}, "top": {"eV_against_the_top_on_the_structures_mesh": 0.0, "parting_Al1–H16_Å": 2.32, "bonded": "Al to 2 Al and 2 Ni; H to 1 Ni (×2)"}, "after": {"eV_against_the_top_on_the_structures_mesh": -0.12, "parting_Al1–H16_Å": 3.0, "bonded": "Al to 2 Al and 2 Ni; H to 1 Ni; H to 1 Al and 2 Ni"}}, "at_the_top": {"bonds_to_the_slab_Å": {"Al1–Ni(s)": [2.4, 2.42], "Al1–Al(s)": [2.91, 2.99], "H15–Ni(s)": [1.58], "H16–Ni(s)": [1.54]}, "own_bonds_Å": {"Al1–N6": 2.13, "C2–N6": 1.48, "N6–C7": 1.48, "N6–C11": 1.48, "Al1–H15": 1.83, "Al1–H17": 1.61}, "bader_charge_e": 0.32, "bader_charges_e": {"Al1": 1.99, "C2": 0.28, "N6": -1.11, "C7": 0.27, "C11": 0.29}, "work_function_eV": {"the_layer_alone": 3.48, "with_it": 2.98}, "wavenumbers_cm-1": "157i 75 82 111 126 145 177 228 242 269 307 308 334 376 384 409 425 490 533 708 806 958 979 981 1027 1077 1082 1205 1220 1228 1383 1386 1415 1422 1427 1430 1443 1447 1457 1502 1668 1755 2913 2922 2926 2992 3005 3025 3053 3055 3062", "to_the_nearest_spectators_Å": ["H4–H(l) 1.85", "H3–H(l) 2.30"], "structure_Å": "Al1 0.00 0.00 1.73; C2 2.17 -0.67 3.61; H3 2.81 -0.80 2.73; H4 2.12 0.40 3.87; H5 2.60 -1.22 4.47; N6 0.81 -1.16 3.32; C7 0.86 -2.62 3.06; H8 1.18 -3.15 3.98; H9 -0.13 -2.98 2.76; H10 1.58 -2.84 2.25; C11 -0.05 -0.92 4.51; H12 0.35 -1.48 5.37; H13 -1.07 -1.26 4.30; H14 -0.07 0.15 4.73; H15 -1.44 -1.09 1.41; H16 1.45 1.62 0.94; H17 -0.49 1.15 2.74; Al(s) -1.27 1.62 -0.33; Al(s) 1.20 -1.82 -0.32; Ni(s) 1.18 0.69 -0.25; Ni(s) -1.21 -0.93 -0.15; H(l) 2.30 2.19 3.45; H(l) 4.03 -2.72 2.38"}}, "notes": ["Some of the clean face's values are from a cell of another width."], "run_times": ["a search for a fragment's layers with the learned potential PET-MAD (274 atoms): 4,321 s on 16 vCPUs (AMD EPYC).", "anneals by molecular dynamics, and relaxations with a learned potential, and not DFT (166 atoms): 145 s on one shared H100.", "relaxations with a learned potential, and not DFT (166 atoms): 3 s on one shared H100.", "rev-vdW-DF2 relaxation of a slab in our DFT code, 4 runs (166 atoms): 204 to 1,444 s each on 16 vCPUs (AMD EPYC, Intel Xeon).", "rev-vdW-DF2 single point on a slab in our DFT code, with a search for lower electronic states, 4 runs (166 to 183 atoms): 44 to 1,193 s each on 16 vCPUs (AMD EPYC, Intel Xeon).", "a search for a fragment's poses with the learned potential PET-MAD (129 atoms): 1,494 s on 16 vCPUs (Intel Xeon).", "a search for a step's saddles with the learned potential PET-MAD, 2 runs (129 to 183 atoms): 908 to 1,267 s each on 16 vCPUs (AMD EPYC, Intel Xeon).", "a search for a fragment's poses among spectators with the learned potential PET-MAD (183 atoms): 2,214 s on 16 vCPUs (Intel Xeon).", "rev-vdW-DF2 search for a saddle and its ends in our DFT code, with the learned potential PET-MAD choosing the steps (183 atoms): 1,447 s on 16 vCPUs (AMD EPYC).", "r²SCAN+rVV10 single point on a slab in our DFT code, with a search for lower electronic states, 2 runs (166 to 183 atoms): 416 to 541 s each on 16 vCPUs (Intel Xeon).", "optB88-vdW single point on a slab in our DFT code, with a search for lower electronic states, 2 runs (166 to 183 atoms): 57 to 132 s each on 16 vCPUs (AMD EPYC, Intel Xeon).", "RPBE single point on a slab in our DFT code, with a search for lower electronic states, 2 runs (166 to 183 atoms): 79 to 125 s each on 16 vCPUs (AMD EPYC, Intel Xeon).", "rev-vdW-DF2 force constants of an adsorbate by finite differences in our DFT code, 3 runs (183 atoms): 970 to 1,724 s each on 16 vCPUs (AMD EPYC, Intel Xeon)."]}